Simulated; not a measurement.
{"formula": "C4H3NO3", "space_group": "P2_1/c", "property": "band gap under pressure", "method": {"name": "r²SCAN+rVV10, from cells of slightly less and more volume with the shape and atoms relaxed, at 0 K", "program": "dft", "known_error": "In our tests of r²SCAN on nine mostly stiff crystals without moments, the gap's dE/d ln V was on average 1.0 eV from the measured one and its dE/dP 7 meV per GPa, though a soft crystal's error per GPa can be many times that."}, "notes": ["Its molecules, chains or layers are only weakly bound to one another, so the modulus, and any slope per GPa, is rough.", "The remaining notes are on the crystal's structure and ground state.", "In a crystal of molecules, the gap in r²SCAN+rVV10 was typically 35 to 45% narrower than by G₀W₀ in our tests."], "values": {"gap_slope_with_pressure_meV_per_GPa": -150, "gap_slope_with_log_volume_eV": 2.92, "least_direct_gap_slope_with_log_volume_eV": 2.19, "hydrostatic_bulk_modulus_GPa": 19.5}, "structure": {"cell": {"a": 7.416, "b": 5.567, "c": 10.374, "beta": 103.52}, "sites": [["C", "4e", 0.1538, 0.2107, 0.1417], ["C", "4e", 0.2458, 0.0159, 0.4921], ["C", "4e", 0.3348, 0.6288, 0.091], ["C", "4e", 0.3437, 0.5619, 0.2248], ["H", "4e", 0.0894, 0.1708, 0.9416], ["H", "4e", 0.2372, 0.5223, 0.8886], ["H", "4e", 0.4043, 0.7099, 0.5707], ["O", "4e", 0.0725, 0.0338, 0.168], ["O", "4e", 0.2436, 0.1477, 0.7415], ["O", "4e", 0.4234, 0.6586, 0.3264], ["N", "4e", 0.1596, 0.2211, 0.5169]], "relaxed_in": "r²SCAN+rVV10", "starting_structure": "a measured one from the Crystallography Open Database"}, "ground_state": {"method": "r²SCAN+rVV10", "program": "dft", "energy_above_hull_meV_per_atom": 186, "band_gap_eV": 3.35, "magnetic_order": "none"}, "notes_on_the_results": {"notes": ["With 2% less and more volume (steps of 0.02 in ln V), and the shape and atoms relaxed, the pressure changes by +0.42 and −0.36 GPa, which is a bulk modulus of 19.5 GPa. Each 1% of volume changes a by 0.66%, b by 0.08% and c by 0.32%, and the angles too.", "The r²SCAN+rVV10 gap changes by −59 meV when squeezed and by +58 meV when stretched, so dE/d ln V is 2.92 eV and dE/dP is −149.6 meV per GPa.", "The least direct gap changes by −44 meV when squeezed and by +43 meV when stretched, so its dE/d ln V is 2.19 eV and its dE/dP is −111.9 meV per GPa."]}, "run_times": {"this_property": ["r²SCAN+rVV10 relaxation in a fixed cell, 7 runs (44 atoms, 96 k-points): from 14 s (1 step) to 53 s (6 steps) on 16 vCPUs (Intel Xeon), summing to 4.3 min.", "r²SCAN+rVV10 single point with band energies, 3 runs (44 atoms, 24 k-points): from 13 s (bands at 35 k-points) to 15 s (bands at 55 k-points) on 16 vCPUs (Intel Xeon), summing to 43 s.", "Together these used 81 vCPU-minutes."]}}